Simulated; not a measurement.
{"formula": "ScCrTeO6", "space_group": "P-31c", "property": "relaxed structure and formation energy", "method": {"name": "r²SCAN+U (U = 1 eV on Cr)", "program": "dft", "known_error": "On oxides and halides with a U in our tests, it missed measured formation enthalpies by 0.03 eV per atom and volumes by 1% on average. Its competing phases and elements may have used any of our builds. Put on one zero, their energies agreed within 0.13 meV per atom in nine of ten, but about one magnetic run in fifty ended in another state."}, "notes": ["A learned potential took the relaxation's first steps, and DFT finished it. No distortion of lower symmetry was looked for, except any that an order of spins or orbitals brings, so the crystal may be unstable against one.", "The values with spin–orbit coupling rest on a further run, with no atom moved and the spins started along c. All the others leave it out.", "The hull is built from a list of measured and predicted phases of these elements, in the same method. Most of those were relaxed by a learned potential and then loosely by DFT, which in a few left the potential's cell as it was.", "The energies of the metals with a U, and of O₂, F₂ and Cl₂, each have a shift that is fitted to measured formation enthalpies.", "Our list of phases has no other structure of this formula, so none was compared.", "Its gap is called direct or indirect in the zone of the magnetic cell, which is twice as large as the crystal's primitive cell and folds its bands.", "In our tests on oxides, the gap in r²SCAN with a U missed measured ones by 0.5 eV on average, and was about as often too wide as too narrow.", "r²SCAN+U can choose the wrong magnetic order, or give one to a crystal that really has none."], "values": {"formation_energy_eV_per_atom": -2.329, "energy_above_hull_meV_per_atom": 21, "band_gap_eV": 2.76, "gap_is_direct": false, "least_direct_gap_eV": 2.86, "density_g_per_cm3": 5.28, "volume_Å3_per_atom": 11.19, "magnetic_order": "antiferromagnetic", "kind_of_order_is_decided_in_this_method": true, "net_moment_μB_per_formula_unit": 0.0, "formation_energy_with_spin_orbit_eV_per_atom": -2.321, "band_gap_with_spin_orbit_eV": 2.77, "dimensions_of_bonding": 3, "is_polar": false, "nearest_neighbours_Å": {"Te–O": 1.93, "Cr–O": 1.98, "Sc–O": 2.15}, "neighbours": {"Sc": "6 O at 2.15 Å [ScO₆ octahedron]", "Cr": "6 O at 1.98 Å [CrO₆ octahedron, angles 82 to 94°]", "Te": "6 O at 1.93 Å [TeO₆ octahedron, angles 85 to 93°]", "O": "1 Te at 1.93 Å, 1 Cr at 1.98 Å and 1 Sc at 2.15 Å"}, "shortest_distances_of_other_pairs_Å": {"Sc–Cr": 3.7}, "lowest_mixture_of_other_formulas": [{"formula": "Cr2TeO6", "space_group": "P4_2/mnm", "share_of_atoms": 0.5, "formation_energy_eV_per_atom": -1.906}, {"formula": "Sc2TeO6", "space_group": "P321", "share_of_atoms": 0.5, "formation_energy_eV_per_atom": -2.795, "structure_is_from": "the Materials Project"}], "energy_above_that_mixture_meV_per_atom": 21}, "structure": {"cell": {"a": 5.056, "c": 9.101}, "sites": [["Sc", "2b", 0, 0, 0], ["Cr", "2c", "1/3", "2/3", 0.25], ["Te", "2d", "2/3", "1/3", 0.25], ["O", "12i", 0.0085, 0.3537, 0.6341]], "relaxed_in": "r²SCAN+U (U = 1 eV on Cr)", "before_relaxation": {"source": "a calculated one from the Open Quantum Materials Database", "space_group": "P-31c", "cell": {"a": 5.083, "c": 9.065}, "sites": [["Sc", "2b", 0, 0, 0], ["Cr", "2c", "1/3", "2/3", 0.25], ["Te", "2d", "2/3", "1/3", 0.25], ["O", "12i", 0.0085, 0.3529, 0.6323]]}}, "notes_on_the_results": {"notes": ["Through its 6 O, Sc shares corners with 6 Cr and 6 Te. Through its 6 O, Cr shares edges with 3 Te, and corners with 6 Sc. Through its 6 O, Te shares edges with 3 Cr, and corners with 6 Sc.", "The formation energy is relative to hcp Sc (ferromagnetic in r²SCAN, unlike the real metal; the moments lower that metal by about 40 meV per Sc atom), Cr's fitted energy, trigonal Te and O₂'s fitted energy.", "The relaxed crystal is itself among the listed phases, one from OQMD.", "Occupations of the d shells' natural orbitals, out of 1 for each spin, with U = 1 eV on Cr: Cr, majority 0.98 × 3, 0.30 × 2 and minority 0.24 × 2, 0.09 × 2, 0.08."]}, "run_times": {"relaxation_and_ground_state": ["The learned potential PET-OMat, first guess at the structure, which DFT may not use (18 atoms): 7 s on 4 vCPUs (AMD EPYC).", "r²SCAN+U single point, 6 runs (18 atoms): from 8 s (48 k-points, light settings) to 17 s (96 k-points, spin-polarised, light settings) on 4 vCPUs (AMD EPYC), summing to 77 s.", "r²SCAN+U single point, 6 runs (spin-polarised): from 11 s (36 atoms, 24 k-points, light settings) to 43 s (36 atoms, 128 k-points) on 16 vCPUs (AMD EPYC), summing to 1.9 min.", "r²SCAN+U relaxation (18 atoms, 48 k-points, spin-polarised, 6 steps): 9 s on 16 vCPUs (AMD EPYC).", "r²SCAN+U single point with band energies, 4 runs (36 atoms, spin-polarised): from 15 s (16 k-points, bands at 12 k-points) to 55 s (128 k-points, bands at 20 k-points) on 16 vCPUs (AMD EPYC), summing to 2.6 min.", "r²SCAN+U+SOC single point with band energies (36 atoms, 16 k-points, bands at 12 k-points): 3.9 min on 16 vCPUs (AMD EPYC).", "Together these used 2.3 vCPU-hours."]}}